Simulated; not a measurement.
{"formula": "HfZr2Pd", "space_group": "P4/mmm", "property": "relaxed structure and formation energy", "method": {"name": "r²SCAN", "program": "dft", "known_error": "On alloys and other crystals with few anions or none in our tests, it missed measured formation enthalpies by 0.05 eV per atom and volumes by 1.5% on average. Its competing phases and elements may have used any of our builds. Put on one zero, their energies agreed within 0.13 meV per atom in nine of ten, but about one magnetic run in fifty ended in another state."}, "notes": ["A learned potential took the relaxation's first steps, and DFT finished it. No distortion of lower symmetry was looked for, except any that an order of spins or orbitals brings, so the crystal may be unstable against one.", "The values with spin–orbit coupling rest on a further run, with no atom moved. All the others leave it out.", "The hull is built from a list of measured and predicted phases of these elements, in the same method. Most of those were relaxed by a learned potential and then loosely by DFT, which in a few left the potential's cell as it was.", "In our tests the cohesive energies of 22 transition metals missed by 0.4 eV per atom on average, and a compound carries its elements' errors in proportion.", "The states at the Fermi level are averaged over about 0.1 eV.", "The formation energy is relative to hcp Hf, ω-Zr (lower in r²SCAN than its usual form) and fcc Pd (ferromagnetic in r²SCAN, unlike the real metal; the moments lower that metal by about 10 meV per Pd atom).", "Our list of phases has no other structure of this formula, so none was compared."], "structure": {"cell": {"a": 3.276, "c": 7.626}, "sites": [["Hf", "1a", 0, 0, 0], ["Zr", "2h", 0.5, 0.5, 0.2716], ["Pd", "1b", 0, 0, 0.5]], "relaxed_in": "r²SCAN", "before_relaxation": {"source": "a calculated one from the Alexandria database", "space_group": "P4/mmm", "cell": {"a": 3.285, "c": 7.656}, "sites": [["Hf", "1a", 0, 0, 0], ["Zr", "2h", 0.5, 0.5, 0.2702], ["Pd", "1b", 0, 0, 0.5]]}}, "values": {"formation_energy_eV_per_atom": -0.35, "energy_above_hull_meV_per_atom": 33, "cohesive_energy_eV_per_atom": 5.81, "band_gap_eV": 0.0, "states_at_fermi_level_per_eV_per_atom": 0.84, "unenhanced_sommerfeld_coefficient_mJ_per_K2_per_mol_of_atoms": 1.99, "density_g_per_cm3": 9.49, "volume_Å3_per_atom": 20.45, "magnetic_order": "none", "formation_energy_with_spin_orbit_eV_per_atom": -0.352, "band_gap_with_spin_orbit_eV": 0.0, "states_at_fermi_level_with_spin_orbit_per_eV_per_atom": 0.85, "dimensions_of_bonding": 3, "is_polar": false, "nearest_neighbours_Å": {"Zr–Pd": 2.9, "Hf–Zr": 3.11}, "neighbours": {"Hf": "8 Zr at 3.11 Å and 4 Hf at 3.28 Å [cuboctahedron]", "Zr": "4 Pd at 2.90 Å, 4 Hf at 3.11 Å and 5 Zr (4 at 3.28 and 1 at 3.48 Å)", "Pd": "8 Zr at 2.90 Å and 4 Pd at 3.28 Å [distorted cuboctahedron]"}, "shortest_distances_of_other_pairs_Å": {"Hf–Pd": 3.81}, "lowest_mixture_of_other_formulas": [{"formula": "HfZrPd", "space_group": "I4mm", "share_of_atoms": 0.5, "formation_energy_eV_per_atom": -0.505, "structure_is_from": "Alexandria"}, {"formula": "HfZr2", "space_group": "P6/mmm", "share_of_atoms": 0.25, "formation_energy_eV_per_atom": -0.03, "structure_is_from": "OQMD"}, {"formula": "Zr2Pd", "space_group": "I4/mmm", "share_of_atoms": 0.25, "formation_energy_eV_per_atom": -0.49, "structure_is_from": "the Materials Project"}], "energy_above_that_mixture_meV_per_atom": 33}, "notes_on_the_results": {"notes": ["No lower state came from starting with parallel or opposed spins. The first, coarse run had moments, which died in the relaxation."]}, "run_times": {"relaxation_and_ground_state": ["The learned potential PET-MAD, first guess at the structure, which DFT may not use (4 atoms): 12 s on 4 vCPUs (Intel Xeon).", "r²SCAN single point, 17 runs: from 7 s (4 atoms, 384 k-points, light settings) to 21 s (8 atoms, 256 k-points, spin-polarised, light settings) on 4 vCPUs (AMD EPYC), summing to 3.7 min.", "r²SCAN relaxation, 2 runs (4 atoms, 432 k-points, spin-polarised, 6 steps): 25 s each on 4 vCPUs (AMD EPYC).", "r²SCAN relaxation (4 atoms, 2,400 k-points, 5 steps): 14 s on 16 vCPUs (AMD EPYC).", "r²SCAN single point with band energies (4 atoms, 576 k-points, bands at 228 k-points): 18 s on 4 vCPUs (AMD EPYC).", "r²SCAN single point with density of states (4 atoms, 2,000 k-points): 19 s on 4 vCPUs (AMD EPYC).", "r²SCAN+SOC single point with density of states (4 atoms, 2,000 k-points): 22 s on 16 vCPUs (AMD EPYC).", "Together these used 31 vCPU-minutes."]}}